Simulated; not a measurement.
{"formula": "AuPS2", "space_group": "Pm", "property": "dielectric response", "method": {"name": "r²SCAN perturbation theory for the field, and r²SCAN+rVV10 finite displacements for the vibrations, at 0 K", "program": "dft", "known_error": "In our tests against measurements, in r²SCAN, electronic permittivities over 5, in transition metals' compounds, were typically 16% too high (12 crystals), and static ones under 20 in those compounds were 13% off (10, mostly measured at room temperature)."}, "notes": ["In our tests on crystals that have gaps under 1.5 eV and no Pb or Bi, the electronic permittivity was up to 40% off.", "The indices and the reflectance, at normal incidence, hold well below the gap and above the vibrations, and the polarisability is by Clausius and Mossotti's relation. A single permittivity is a mean over directions, and the single index and the reflectance follow from the mean electronic permittivity. The principal indices are listed lowest first, and the birefringence is their spread.", "Tensors have x along a and y in the plane of a and b, and a Born tensor is that of the atom at its site's listed position, with a row for each direction of the field. An element's sites are numbered in the structure's order.", "The listed frequencies are harmonic, at Γ and transverse, with each degenerate set given once. Stability away from Γ wasn't calculated.", "The static permittivity is for a cell that keeps its shape, so it leaves out any part from a piezoelectric strain.", "The values leave out spin–orbit coupling."], "caution": "Some of these results are doubtful; see the notes after them.", "values": {"static_permittivity": 8.74, "electronic_permittivity": 7.15, "ionic_permittivity": 1.59, "refractive_index": 2.67, "principal_refractive_indices": [2.41, 2.751, 2.841], "birefringence": 0.432, "reflectance_below_the_gap": 0.208, "electronic_polarisability_Å3_per_formula_unit": 14.1, "static_permittivity_tensor": [[8.62, 0, 0.23], [0, 11.5, 0], [0.23, 0, 6.1]], "electronic_permittivity_tensor": [[7.56, 0, 0.1], [0, 8.07, 0], [0.1, 0, 5.81]], "born_charges_e": [{"site": "Au", "mean": 0.22, "tensor": [[0.08, 0, -0.25], [0, 0.52, 0], [0.14, 0, 0.06]]}, {"site": "P", "mean": 2.42, "tensor": [[2.58, 0, 1.08], [0, 2.89, 0], [-0.06, 0, 1.78]]}, {"site": "S1", "mean": -1.2, "tensor": [[-1.96, 0, -0.65], [0, -0.61, 0], [-0.47, 0, -1.04]]}, {"site": "S2", "mean": -1.44, "tensor": [[-0.71, 0, -0.18], [0, -2.8, 0], [0.39, 0, -0.8]]}], "infrared_active_frequencies_cm-1": [103, 107, 113, 164, 304, 329, 334, 525, 591], "permittivity_that_each_adds": [0.22, 0.02, 0.03, 0.04, 0.0, 0.89, 0.09, 0.14, 0.16], "other_optical_frequencies_cm-1": [], "highest_polar_longitudinal_frequency_cm-1": 613}, "structure": {"cell": {"a": 5.527, "b": 3.224, "c": 5.314, "beta": 112.23}, "sites": [["Au", "1a", 0, 0, 0], ["P", "1a", 0.3426, 0, 0.866], ["S", "1a", 0.6802, 0, 0.1903], ["S", "1b", 0.3376, 0.5, 0.5914]], "relaxed_in": "r²SCAN+rVV10", "starting_structure": "a calculated one from the Alexandria database"}, "ground_state": {"method": "r²SCAN+rVV10", "program": "dft", "energy_above_hull_meV_per_atom": 23, "magnetic_order": "none"}, "notes_on_the_results": {"notes": ["Light that passes straight through the layers has indices of 2.750 and 2.841, which differ by 0.091. The least direct gap is only 1.01 eV in r²SCAN+rVV10, whose gaps are usually too narrow, so the electronic permittivity and the figures that grow with it may be too large. In our tests r²SCAN's ε∞ was 7% above measurement in GaAs, but 29% in Cu₂O, whose band edge has d states.", "For a field straight across the layers the static permittivity is 6.10. Of the 1.59 that the ions add to the mean permittivity, 0.89 comes from the vibration at 329 cm⁻¹ (kinetic energy 64% P and 36% S), 0.22 from that at 103 cm⁻¹ (56% S, 31% Au and 12% P) and 0.16 from that at 591 cm⁻¹ (61% P and 39% S). The polar vibrations' mean frequency, weighted by what each adds and taken over inverse squares, is 210 cm⁻¹.", "The lowest optical vibration's kinetic energy is 56% S, 31% Au and 12% P, and the highest one's 61% P and 39% S.", "The remaining notes are on the crystal's structure and ground state.", "At its size, the gap in r²SCAN+rVV10 is typically 20 to 40% too narrow, by our tests, and can be under half the real one."]}, "run_times": {"this_property": ["r²SCAN+rVV10 finite-difference Γ-point phonons with their ground state (4 atoms, 240 k-points): 38 s on 16 vCPUs (Intel Xeon).", "r²SCAN DFPT permittivity and Born charges with their ground state (4 atoms, 240 k-points, 1,440-point k-mesh for the density and further k-points of its own for the field's response): 24 s on 16 vCPUs (AMD EPYC).", "Together these used 17 vCPU-minutes."]}}